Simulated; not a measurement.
{"material": "amorphous Hf₂La₂O₇ on GaN", "family": "amorphous insulators on GaN and silicon carbide", "design": {"channel": "GaN", "host": "Hf", "guest": "La", "share": 0.5, "nitrogen": 0}, "what": "one periodic stack of amorphous Hf₂La₂O₇ and GaN(0001), with two interfaces", "formula": "Ga120Hf18La18H18N120O72", "method": "Quenched from the melt with the learned potential PET-MAD, and partly relaxed in r²SCAN with the channel's inner planes held. The barriers use this stack's line-up, HSE06 edges for the channel, and dielectric-dependent PBE0 edges for the vibrating glass. The channel is two mirrored halves, whose backs are capped with hydrogen and face each other across a gap.", "check_against_measurements": {"summary": "Barriers for holes were compared with 18 photoemission values from three groups, mostly of simple oxides on GaN. A change of insulator within one group's values was 0.63 eV off, against 1.03 eV for predicting no change, but among the metal oxides alone it was hardly better than predicting no change. Barriers for electrons failed the same check (1.6 eV off, no better than no change), and oxynitrides, the interface's own dipole and the other properties are unchecked.", "properties": {"barrier for holes": {"bar": "missed, with an error in a change of 0.63 eV, where 0.5 was allowed and predicting no change gives 1.03", "least_change_taken_as_resolved": "0.65 eV"}}, "failed": {"barrier for electrons": "an error in a change of 1.63 eV, against a bar of 0.50 and 1.60 for predicting no change"}}, "known_limit": "Against 12 measured cases on GaN and SiC, ten of this method's conduction edges were within about 0.8 eV, as often high as low. MgO's was about 3 eV too low, and that of an oxide of Al and Ti 1.5 eV too high. So a change in the barrier for electrons between insulators was no better than predicting none.", "caveats": ["By our own rule, a cell is partly crystallised if its cations' strongest Bragg peak is over half a perfect crystal's. Glassy ones have 0.15 to 0.4 of it, and some lie between.", "The hybrid's gaps of these glasses can miss those of real films by about 2 eV either way. Silica's is 9.9 eV against a measured 8.9 (Afanas'ev and Stesmans, 2000), and MgO's barriers on GaN are 2.3 eV for holes and 0.1 for electrons, against a measured 1.2 and 2.8 (Supardan and colleagues, 2019)."], "against_photoemission": "This very pair wasn't compared. In the check's HfO₂ on GaN, the barrier for holes is 0.31 eV above the median of 2 series of measurements (whose values span 1.3 eV). In the check's La₂O₃ on GaN, the barrier for holes is 0.97 eV below one group's measured value. This design may miss by another amount.", "quench_ps": 13.8, "partly_crystallised": false, "strongest_bragg_peak_of_the_cations": 0.36, "barriers_ev": {"electrons": 1.852, "holes": 0.76}, "r2scan_gap_at_one_k_point_ev": 2.286, "largest_force_left_ev_angstrom": 0.082, "structure_from_learned_potential": {"lattice_angstrom": [[9.567, 5.524, 0.0], [-9.567, 5.524, 0.0], [0.0, 0.0, 45.676]], "sites_fractional": [["Ga", 0.9988, 0.4998, 0.6152], ["Ga", 0.1681, 0.8331, 0.6137], ["Ga", 0.0024, 0.9979, 0.6146], ["Ga", 0.1627, 0.3304, 0.6156], ["Ga", 0.3281, 0.6647, 0.6151], ["Ga", 0.3294, 0.1653, 0.6125], ["Ga", 0.4981, 0.4975, 0.6056], ["Ga", 0.6567, 0.8245, 0.6162], ["Ga", 0.5001, 0.9944, 0.6129], ["Ga", 0.663, 0.3313, 0.6135], ["Ga", 0.8371, 0.6661, 0.6155], ["Ga", 0.8303, 0.1723, 0.614], ["N", 0.1642, 0.6638, 0.6002], ["N", 0.3348, 0.0002, 0.5998], ["N", 0.1626, 0.167, 0.5998], ["N", 0.3301, 0.498, 0.6009], ["N", 0.4954, 0.825, 0.5996], ["N", 0.4985, 0.3317, 0.5986], ["N", 0.6679, 0.6651, 0.6008], ["N", 0.8285, 0.997, 0.6035], ["N", 0.6628, 0.1651, 0.5993], ["N", 0.8323, 0.4984, 0.6007], ["N", 0.9995, 0.8322, 0.5996], ["N", 0.0003, 0.3343, 0.6003], ["Ga", 0.166, 0.6662, 0.5575], ["Ga", 0.3334, 0.9995, 0.5572], ["Ga", 0.1656, 0.1668, 0.5573], ["Ga", 0.3305, 0.4998, 0.5568], ["Ga", 0.4995, 0.832, 0.5572], ["Ga", 0.5002, 0.3313, 0.5558], ["Ga", 0.6695, 0.669, 0.5569], ["Ga", 0.8329, 0.9999, 0.5586], ["Ga", 0.6662, 0.1663, 0.557], ["Ga", 0.8339, 0.5002, 0.5578], ["Ga", 0.0003, 0.8334, 0.5573], ["Ga", 0.0, 0.3338, 0.5576], ["N", 0.0, 0.5, 0.5434], ["N", 0.1667, 0.8333, 0.5434], ["N", 0.0, 0.0, 0.5434], ["N", 0.1667, 0.3333, 0.5434], ["N", 0.3333, 0.6667, 0.5434], ["N", 0.3333, 0.1667, 0.5434], ["N", 0.5, 0.5, 0.5434], ["N", 0.6667, 0.8333, 0.5434], ["N", 0.5, 0.0, 0.5434], ["N", 0.6667, 0.3333, 0.5434], ["N", 0.8333, 0.6667, 0.5434], ["N", 0.8333, 0.1667, 0.5434], ["Ga", 0.0, 0.5, 0.5005], ["Ga", 0.1667, 0.8333, 0.5005], ["Ga", 0.0, 0.0, 0.5005], ["Ga", 0.1667, 0.3333, 0.5005], ["Ga", 0.3333, 0.6667, 0.5005], ["Ga", 0.3333, 0.1667, 0.5005], ["Ga", 0.5, 0.5, 0.5005], ["Ga", 0.6667, 0.8333, 0.5005], ["Ga", 0.5, 0.0, 0.5005], ["Ga", 0.6667, 0.3333, 0.5005], ["Ga", 0.8333, 0.6667, 0.5005], ["Ga", 0.8333, 0.1667, 0.5005], ["N", 0.1667, 0.6667, 0.4865], ["N", 0.3333, 1.0, 0.4865], ["N", 0.1667, 0.1667, 0.4865], ["N", 0.3333, 0.5, 0.4865], ["N", 0.5, 0.8333, 0.4865], ["N", 0.5, 0.3333, 0.4865], ["N", 0.6667, 0.6667, 0.4865], ["N", 0.8333, 1.0, 0.4865], ["N", 0.6667, 0.1667, 0.4865], ["N", 0.8333, 0.5, 0.4865], ["N", 0.0, 0.8333, 0.4865], ["N", 1.0, 0.3333, 0.4865], ["Ga", 0.1667, 0.6667, 0.4437], ["Ga", 0.3333, 1.0, 0.4437], ["Ga", 0.1667, 0.1667, 0.4437], ["Ga", 0.3333, 0.5, 0.4437], ["Ga", 0.5, 0.8333, 0.4437], ["Ga", 0.5, 0.3333, 0.4437], ["Ga", 0.6667, 0.6667, 0.4437], ["Ga", 0.8333, 1.0, 0.4437], ["Ga", 0.6667, 0.1667, 0.4437], ["Ga", 0.8333, 0.5, 0.4437], ["Ga", 0.0, 0.8333, 0.4437], ["Ga", 1.0, 0.3333, 0.4437], ["N", 0.0, 0.5, 0.4297], ["N", 0.1667, 0.8333, 0.4297], ["N", 0.0, 0.0, 0.4297], ["N", 0.1667, 0.3333, 0.4297], ["N", 0.3333, 0.6667, 0.4297], ["N", 0.3333, 0.1667, 0.4297], ["N", 0.5, 0.5, 0.4297], ["N", 0.6667, 0.8333, 0.4297], ["N", 0.5, 0.0, 0.4297], ["N", 0.6667, 0.3333, 0.4297], ["N", 0.8333, 0.6667, 0.4297], ["N", 0.8333, 0.1667, 0.4297], ["Ga", 0.0, 0.5, 0.3868], ["Ga", 0.1667, 0.8333, 0.3868], ["Ga", 0.0, 0.0, 0.3868], ["Ga", 0.1667, 0.3333, 0.3868], ["Ga", 0.3333, 0.6667, 0.3868], ["Ga", 0.3333, 0.1667, 0.3868], ["Ga", 0.5, 0.5, 0.3868], ["Ga", 0.6667, 0.8333, 0.3868], ["Ga", 0.5, 0.0, 0.3868], ["Ga", 0.6667, 0.3333, 0.3868], ["Ga", 0.8333, 0.6667, 0.3868], ["Ga", 0.8333, 0.1667, 0.3868], ["N", 0.1667, 0.6667, 0.3728], ["N", 0.3333, 1.0, 0.3728], ["N", 0.1667, 0.1667, 0.3728], ["N", 0.3333, 0.5, 0.3728], ["N", 0.5, 0.8333, 0.3728], ["N", 0.5, 0.3333, 0.3728], ["N", 0.6667, 0.6667, 0.3728], ["N", 0.8333, 1.0, 0.3728], ["N", 0.6667, 0.1667, 0.3728], ["N", 0.8333, 0.5, 0.3728], ["N", 0.0, 0.8333, 0.3728], ["N", 1.0, 0.3333, 0.3728], ["H", 0.3333, 1.0, 0.3505], ["H", 0.1667, 0.1667, 0.3505], ["H", 0.3333, 0.5, 0.3505], ["H", 0.5, 0.8333, 0.3505], ["H", 0.6667, 0.6667, 0.3505], ["H", 0.6667, 0.1667, 0.3505], ["H", 0.8333, 0.5, 0.3505], ["H", 0.0, 0.8333, 0.3505], ["H", 1.0, 0.3333, 0.3505], ["Ga", 0.9968, 0.4976, 0.9969], ["Ga", 0.1722, 0.8328, 0.9994], ["Ga", 0.9993, 0.9919, 0.0022], ["Ga", 0.1662, 0.3363, 0.0016], ["Ga", 0.3279, 0.6609, 0.9978], ["Ga", 0.3382, 0.1651, 0.0024], ["Ga", 0.4975, 0.4961, 0.0003], ["Ga", 0.666, 0.8315, 0.0013], ["Ga", 0.5068, 0.0039, 0.9988], ["Ga", 0.6647, 0.3352, 0.0015], ["Ga", 0.8292, 0.6629, 0.9998], ["Ga", 0.8396, 0.1624, 0.0024], ["N", 0.1634, 0.6621, 0.013], ["N", 0.3378, 0.9986, 0.0141], ["N", 0.1665, 0.1651, 0.0133], ["N", 0.3341, 0.5003, 0.0139], ["N", 0.4968, 0.8305, 0.0126], ["N", 0.4991, 0.3334, 0.0156], ["N", 0.6636, 0.6633, 0.0143], ["N", 0.8342, 0.9941, 0.0156], ["N", 0.6726, 0.1693, 0.0138], ["N", 0.8339, 0.4996, 0.0136], ["N", 0.0013, 0.827, 0.0139], ["N", 0.0003, 0.3353, 0.0143], ["Ga", 0.166, 0.6655, 0.056], ["Ga", 0.334, 0.9991, 0.0569], ["Ga", 0.1667, 0.1667, 0.057], ["Ga", 0.334, 0.5011, 0.0568], ["Ga", 0.4988, 0.8327, 0.0561], ["Ga", 0.5003, 0.334, 0.0578], ["Ga", 0.6665, 0.6661, 0.057], ["Ga", 0.8332, 0.999, 0.0579], ["Ga", 0.6669, 0.1668, 0.0568], ["Ga", 0.8345, 0.5003, 0.0565], ["Ga", 0.0003, 0.8317, 0.0568], ["Ga", 0.0001, 0.3348, 0.057], ["N", 0.0, 0.5, 0.0709], ["N", 0.1667, 0.8333, 0.0709], ["N", 0.0, 0.0, 0.0709], ["N", 0.1667, 0.3333, 0.0709], ["N", 0.3333, 0.6667, 0.0709], ["N", 0.3333, 0.1667, 0.0709], ["N", 0.5, 0.5, 0.0709], ["N", 0.6667, 0.8333, 0.0709], ["N", 0.5, 0.0, 0.0709], ["N", 0.6667, 0.3333, 0.0709], ["N", 0.8333, 0.6667, 0.0709], ["N", 0.8333, 0.1667, 0.0709], ["Ga", 0.0, 0.5, 0.1137], ["Ga", 0.1667, 0.8333, 0.1137], ["Ga", 0.0, 0.0, 0.1137], ["Ga", 0.1667, 0.3333, 0.1137], ["Ga", 0.3333, 0.6667, 0.1137], ["Ga", 0.3333, 0.1667, 0.1137], ["Ga", 0.5, 0.5, 0.1137], ["Ga", 0.6667, 0.8333, 0.1137], ["Ga", 0.5, 0.0, 0.1137], ["Ga", 0.6667, 0.3333, 0.1137], ["Ga", 0.8333, 0.6667, 0.1137], ["Ga", 0.8333, 0.1667, 0.1137], ["N", 0.1667, 0.6667, 0.1277], ["N", 0.3333, 1.0, 0.1277], ["N", 0.1667, 0.1667, 0.1277], ["N", 0.3333, 0.5, 0.1277], ["N", 0.5, 0.8333, 0.1277], ["N", 0.5, 0.3333, 0.1277], ["N", 0.6667, 0.6667, 0.1277], ["N", 0.8333, 1.0, 0.1277], ["N", 0.6667, 0.1667, 0.1277], ["N", 0.8333, 0.5, 0.1277], ["N", 0.0, 0.8333, 0.1277], ["N", 1.0, 0.3333, 0.1277], ["Ga", 0.1667, 0.6667, 0.1706], ["Ga", 0.3333, 1.0, 0.1706], ["Ga", 0.1667, 0.1667, 0.1706], ["Ga", 0.3333, 0.5, 0.1706], ["Ga", 0.5, 0.8333, 0.1706], ["Ga", 0.5, 0.3333, 0.1706], ["Ga", 0.6667, 0.6667, 0.1706], ["Ga", 0.8333, 1.0, 0.1706], ["Ga", 0.6667, 0.1667, 0.1706], ["Ga", 0.8333, 0.5, 0.1706], ["Ga", 0.0, 0.8333, 0.1706], ["Ga", 1.0, 0.3333, 0.1706], ["N", 0.0, 0.5, 0.1846], ["N", 0.1667, 0.8333, 0.1846], ["N", 0.0, 0.0, 0.1846], ["N", 0.1667, 0.3333, 0.1846], ["N", 0.3333, 0.6667, 0.1846], ["N", 0.3333, 0.1667, 0.1846], ["N", 0.5, 0.5, 0.1846], ["N", 0.6667, 0.8333, 0.1846], ["N", 0.5, 0.0, 0.1846], ["N", 0.6667, 0.3333, 0.1846], ["N", 0.8333, 0.6667, 0.1846], ["N", 0.8333, 0.1667, 0.1846], ["Ga", 0.0, 0.5, 0.2274], ["Ga", 0.1667, 0.8333, 0.2274], ["Ga", 0.0, 0.0, 0.2274], ["Ga", 0.1667, 0.3333, 0.2274], ["Ga", 0.3333, 0.6667, 0.2274], ["Ga", 0.3333, 0.1667, 0.2274], ["Ga", 0.5, 0.5, 0.2274], ["Ga", 0.6667, 0.8333, 0.2274], ["Ga", 0.5, 0.0, 0.2274], ["Ga", 0.6667, 0.3333, 0.2274], ["Ga", 0.8333, 0.6667, 0.2274], ["Ga", 0.8333, 0.1667, 0.2274], ["N", 0.1667, 0.6667, 0.2415], ["N", 0.3333, 1.0, 0.2415], ["N", 0.1667, 0.1667, 0.2415], ["N", 0.3333, 0.5, 0.2415], ["N", 0.5, 0.8333, 0.2415], ["N", 0.5, 0.3333, 0.2415], ["N", 0.6667, 0.6667, 0.2415], ["N", 0.8333, 1.0, 0.2415], ["N", 0.6667, 0.1667, 0.2415], ["N", 0.8333, 0.5, 0.2415], ["N", 0.0, 0.8333, 0.2415], ["N", 1.0, 0.3333, 0.2415], ["H", 0.3333, 1.0, 0.2638], ["H", 0.1667, 0.1667, 0.2638], ["H", 0.3333, 0.5, 0.2638], ["H", 0.5, 0.8333, 0.2638], ["H", 0.6667, 0.6667, 0.2638], ["H", 0.6667, 0.1667, 0.2638], ["H", 0.8333, 0.5, 0.2638], ["H", 0.0, 0.8333, 0.2638], ["H", 1.0, 0.3333, 0.2638], ["O", 0.7381, 0.9135, 0.7588], ["O", 0.5205, 0.7093, 0.9108], ["Hf", 0.9665, 0.6873, 0.8064], ["Hf", 0.4689, 0.8108, 0.6827], ["O", 0.2111, 0.4029, 0.7174], ["Hf", 0.4757, 0.0865, 0.8654], ["O", 0.164, 0.3355, 0.9604], ["La", 0.7144, 0.2695, 0.8023], ["O", 0.8495, 0.8304, 0.7017], ["O", 0.4648, 0.3076, 0.7101], ["O", 0.1007, 0.3318, 0.8707], ["La", 0.6569, 0.6139, 0.6933], ["O", 0.1651, 0.3491, 0.6563], ["O", 0.0193, 0.7348, 0.7189], ["O", 0.4467, 0.6503, 0.7095], ["O", 0.8605, 0.1408, 0.9626], ["O", 0.626, 0.7928, 0.6567], ["O", 0.3893, 0.5758, 0.7834], ["O", 0.6315, 0.5023, 0.9078], ["La", 0.9651, 0.9243, 0.7456], ["O", 0.9663, 0.3813, 0.7096], ["O", 0.3438, 0.1788, 0.9615], ["O", 0.6853, 0.16, 0.8557], ["O", 0.0308, 0.1118, 0.9127], ["O", 0.807, 0.5179, 0.8238], ["Hf", 0.3111, 0.5909, 0.7442], ["O", 0.359, 0.9664, 0.8296], ["Hf", 0.6163, 0.3515, 0.7394], ["Hf", 0.9658, 0.5408, 0.7364], ["La", 0.7462, 0.2351, 0.937], ["O", 0.6854, 0.8348, 0.9606], ["O", 0.0556, 0.7839, 0.8433], ["O", 0.4997, 0.49, 0.959], ["Hf", 0.022, 0.2691, 0.7441], ["O", 0.8258, 0.1997, 0.6539], ["O", 0.2347, 0.6533, 0.8363], ["O", 0.1796, 0.9882, 0.7056], ["La", 0.8263, 0.0125, 0.6778], ["La", 0.6175, 0.6013, 0.7875], ["O", 0.5213, 0.2578, 0.841], ["O", 0.8125, 0.8147, 0.9107], ["O", 0.9768, 0.4777, 0.9561], ["La", 0.1311, 0.4783, 0.9226], ["O", 0.8267, 0.1958, 0.7582], ["Hf", 0.0225, 0.8336, 0.6779], ["Hf", 0.4953, 0.327, 0.9325], ["O", 0.9965, 0.4898, 0.6565], ["O", 0.6286, 0.023, 0.7947], ["Hf", 0.8481, 0.9894, 0.9352], ["La", 0.2266, 0.2205, 0.6912], ["Hf", 0.8887, 0.2116, 0.8677], ["La", 0.0074, 0.7619, 0.9308], ["La", 0.653, 0.8504, 0.8727], ["O", 0.7916, 0.4842, 0.708], ["La", 0.8344, 0.0126, 0.8033], ["La", 0.4327, 0.8093, 0.8066], ["Hf", 0.8012, 0.3416, 0.6797], ["O", 0.6504, 0.3284, 0.6534], ["La", 0.7183, 0.4183, 0.8703], ["O", 0.1793, 0.631, 0.7171], ["Hf", 0.2245, 0.7966, 0.8622], ["O", 0.9184, 0.2689, 0.8238], ["O", 0.3036, 0.6432, 0.9575], ["O", 0.8803, 0.3652, 0.8945], ["O", 0.6456, 0.5637, 0.741], ["O", 0.8938, 0.0363, 0.8553], ["O", 0.0164, 0.9961, 0.6553], ["O", 0.1113, 0.4572, 0.7654], ["O", 0.8147, 0.6645, 0.9594], ["O", 0.0512, 0.1515, 0.7732], ["O", 0.5309, 0.3605, 0.7803], ["Hf", 0.1521, 0.4945, 0.6815], ["O", 0.545, 0.1517, 0.7598], ["O", 0.1889, 0.8407, 0.9589], ["O", 0.6346, 0.9448, 0.7075], ["O", 0.9979, 0.123, 0.7138], ["O", 0.1678, 0.8352, 0.6532], ["O", 0.3094, 0.2696, 0.9112], ["O", 0.309, 0.6511, 0.6563], ["O", 0.271, 0.9923, 0.8829], ["O", 0.5545, 0.2218, 0.9033], ["O", 0.4481, 0.8871, 0.8761], ["O", 0.2041, 0.9699, 0.7646], ["O", 0.2333, 0.2432, 0.8255], ["Hf", 0.6436, 0.0354, 0.7471], ["La", 0.3454, 0.1505, 0.7963], ["O", 0.3734, 0.8991, 0.7056], ["O", 0.5069, 0.9681, 0.6523], ["O", 0.8752, 0.7863, 0.7919], ["O", 0.1597, 0.6953, 0.9015], ["La", 0.3973, 0.8419, 0.9306], ["Hf", 0.6403, 0.6597, 0.9347], ["Hf", 0.2226, 0.8435, 0.7363], ["O", 0.3683, 0.7953, 0.7574], ["O", 0.0127, 0.9864, 0.9606], ["O", 0.8092, 0.4408, 0.7645], ["O", 0.6244, 0.7855, 0.8244], ["Hf", 0.1745, 0.1787, 0.9447], ["O", 0.0717, 0.6838, 0.7707], ["O", 0.5375, 0.0242, 0.959], ["O", 0.3346, 0.1903, 0.6514], ["La", 0.1661, 0.4115, 0.8184], ["La", 0.4465, 0.1078, 0.6813], ["La", 0.1559, 0.1342, 0.8691], ["O", 0.8482, 0.6784, 0.6554], ["O", 0.6653, 0.2069, 0.7095], ["O", 0.7617, 0.0592, 0.9052], ["O", 0.6383, 0.3344, 0.9614]]}, "structure_after_r2scan": {"lattice_angstrom": [[9.567, 5.524, 0.0], [-9.567, 5.524, 0.0], [0.0, 0.0, 45.676]], "sites_fractional": [["Ga", 0.0002, 0.5014, 0.6154], ["Ga", 0.1688, 0.8342, 0.614], ["Ga", 0.0039, 0.9997, 0.6146], ["Ga", 0.1636, 0.3325, 0.6159], ["Ga", 0.3295, 0.6668, 0.6155], ["Ga", 0.3306, 0.1678, 0.6129], ["Ga", 0.4988, 0.4984, 0.6064], ["Ga", 0.6579, 0.8267, 0.6164], ["Ga", 0.5005, 0.9964, 0.6132], ["Ga", 0.6646, 0.3333, 0.6138], ["Ga", 0.8383, 0.6677, 0.6157], ["Ga", 0.8311, 0.1743, 0.6145], ["N", 0.1655, 0.6652, 0.6002], ["N", 0.3351, 0.002, 0.5999], ["N", 0.1639, 0.1691, 0.5998], ["N", 0.3312, 0.4999, 0.6009], ["N", 0.4964, 0.827, 0.5997], ["N", 0.5001, 0.3334, 0.5985], ["N", 0.6685, 0.6666, 0.6009], ["N", 0.8298, 0.9992, 0.6033], ["N", 0.6638, 0.1667, 0.5994], ["N", 0.8339, 0.5002, 0.6007], ["N", 0.0006, 0.8338, 0.5996], ["N", 0.0011, 0.3358, 0.6003], ["Ga", 0.1661, 0.6664, 0.5578], ["Ga", 0.3335, 0.9998, 0.5575], ["Ga", 0.1658, 0.1671, 0.5575], ["Ga", 0.3307, 0.5001, 0.5572], ["Ga", 0.4994, 0.8323, 0.5575], ["Ga", 0.5004, 0.3317, 0.5561], ["Ga", 0.6696, 0.6691, 0.5572], ["Ga", 0.833, 0.0002, 0.5589], ["Ga", 0.6664, 0.1666, 0.5573], ["Ga", 0.8342, 0.5004, 0.558], ["Ga", 0.0004, 0.8336, 0.5576], ["Ga", 0.0002, 0.334, 0.5579], ["N", 0.0, 0.5, 0.5434], ["N", 0.1667, 0.8333, 0.5434], ["N", 0.0, 0.0, 0.5434], ["N", 0.1667, 0.3333, 0.5434], ["N", 0.3333, 0.6667, 0.5434], ["N", 0.3333, 0.1667, 0.5434], ["N", 0.5, 0.5, 0.5434], ["N", 0.6667, 0.8333, 0.5434], ["N", 0.5, 0.0, 0.5434], ["N", 0.6667, 0.3333, 0.5434], ["N", 0.8333, 0.6667, 0.5434], ["N", 0.8333, 0.1667, 0.5434], ["Ga", 0.0, 0.5, 0.5005], ["Ga", 0.1667, 0.8333, 0.5005], ["Ga", 0.0, 0.0, 0.5005], ["Ga", 0.1667, 0.3333, 0.5005], ["Ga", 0.3333, 0.6667, 0.5005], ["Ga", 0.3333, 0.1667, 0.5005], ["Ga", 0.5, 0.5, 0.5005], ["Ga", 0.6667, 0.8333, 0.5005], ["Ga", 0.5, 0.0, 0.5005], ["Ga", 0.6667, 0.3333, 0.5005], ["Ga", 0.8333, 0.6667, 0.5005], ["Ga", 0.8333, 0.1667, 0.5005], ["N", 0.1667, 0.6667, 0.4865], ["N", 0.3333, 1.0, 0.4865], ["N", 0.1667, 0.1667, 0.4865], ["N", 0.3333, 0.5, 0.4865], ["N", 0.5, 0.8333, 0.4865], ["N", 0.5, 0.3333, 0.4865], ["N", 0.6667, 0.6667, 0.4865], ["N", 0.8333, 1.0, 0.4865], ["N", 0.6667, 0.1667, 0.4865], ["N", 0.8333, 0.5, 0.4865], ["N", 0.0, 0.8333, 0.4865], ["N", 1.0, 0.3333, 0.4865], ["Ga", 0.1667, 0.6667, 0.4437], ["Ga", 0.3333, 1.0, 0.4437], ["Ga", 0.1667, 0.1667, 0.4437], ["Ga", 0.3333, 0.5, 0.4437], ["Ga", 0.5, 0.8333, 0.4437], ["Ga", 0.5, 0.3333, 0.4437], ["Ga", 0.6667, 0.6667, 0.4437], ["Ga", 0.8333, 1.0, 0.4437], ["Ga", 0.6667, 0.1667, 0.4437], ["Ga", 0.8333, 0.5, 0.4437], ["Ga", 0.0, 0.8333, 0.4437], ["Ga", 1.0, 0.3333, 0.4437], ["N", 0.0, 0.5, 0.4297], ["N", 0.1667, 0.8333, 0.4297], ["N", 0.0, 0.0, 0.4297], ["N", 0.1667, 0.3333, 0.4297], ["N", 0.3333, 0.6667, 0.4297], ["N", 0.3333, 0.1667, 0.4297], ["N", 0.5, 0.5, 0.4297], ["N", 0.6667, 0.8333, 0.4297], ["N", 0.5, 0.0, 0.4297], ["N", 0.6667, 0.3333, 0.4297], ["N", 0.8333, 0.6667, 0.4297], ["N", 0.8333, 0.1667, 0.4297], ["Ga", 0.0, 0.5, 0.3868], ["Ga", 0.1667, 0.8333, 0.3868], ["Ga", 0.0, 0.0, 0.3868], ["Ga", 0.1667, 0.3333, 0.3868], ["Ga", 0.3333, 0.6667, 0.3868], ["Ga", 0.3333, 0.1667, 0.3868], ["Ga", 0.5, 0.5, 0.3868], ["Ga", 0.6667, 0.8333, 0.3868], ["Ga", 0.5, 0.0, 0.3868], ["Ga", 0.6667, 0.3333, 0.3868], ["Ga", 0.8333, 0.6667, 0.3868], ["Ga", 0.8333, 0.1667, 0.3868], ["N", 0.1667, 0.6667, 0.3728], ["N", 0.3333, 1.0, 0.3728], ["N", 0.1667, 0.1667, 0.3728], ["N", 0.3333, 0.5, 0.3728], ["N", 0.5, 0.8333, 0.3728], ["N", 0.5, 0.3333, 0.3728], ["N", 0.6667, 0.6667, 0.3728], ["N", 0.8333, 1.0, 0.3728], ["N", 0.6667, 0.1667, 0.3728], ["N", 0.8333, 0.5, 0.3728], ["N", 0.0, 0.8333, 0.3728], ["N", 1.0, 0.3333, 0.3728], ["H", 0.3333, 1.0, 0.3505], ["H", 0.1667, 0.1667, 0.3505], ["H", 0.3333, 0.5, 0.3505], ["H", 0.5, 0.8333, 0.3505], ["H", 0.6667, 0.6667, 0.3505], ["H", 0.6667, 0.1667, 0.3505], ["H", 0.8333, 0.5, 0.3505], ["H", 0.0, 0.8333, 0.3505], ["H", 1.0, 0.3333, 0.3505], ["Ga", 0.9967, 0.4977, 0.997], ["Ga", 0.1721, 0.8342, 0.9992], ["Ga", 0.0003, 0.9948, 0.0022], ["Ga", 0.1665, 0.3387, 0.0015], ["Ga", 0.3284, 0.6632, 0.9974], ["Ga", 0.3384, 0.1669, 0.002], ["Ga", 0.499, 0.4989, 0.0002], ["Ga", 0.6669, 0.8332, 0.0011], ["Ga", 0.5075, 0.0056, 0.9986], ["Ga", 0.6646, 0.3367, 0.0015], ["Ga", 0.8313, 0.6655, 0.9989], ["Ga", 0.8395, 0.1644, 0.0024], ["N", 0.1636, 0.6633, 0.013], ["N", 0.3383, 0.0006, 0.014], ["N", 0.1676, 0.1678, 0.0137], ["N", 0.3349, 0.5024, 0.0139], ["N", 0.4978, 0.8322, 0.0127], ["N", 0.4992, 0.3351, 0.0156], ["N", 0.6657, 0.6654, 0.0141], ["N", 0.8348, 0.996, 0.0156], ["N", 0.6728, 0.1711, 0.014], ["N", 0.8342, 0.5016, 0.0135], ["N", 0.0021, 0.8295, 0.0139], ["N", 0.0008, 0.3361, 0.0147], ["Ga", 0.1659, 0.6656, 0.0558], ["Ga", 0.334, 0.9994, 0.0567], ["Ga", 0.1669, 0.1672, 0.0569], ["Ga", 0.3342, 0.5014, 0.0566], ["Ga", 0.4988, 0.8328, 0.0559], ["Ga", 0.5001, 0.3342, 0.0576], ["Ga", 0.6669, 0.6664, 0.0567], ["Ga", 0.8332, 0.9991, 0.0577], ["Ga", 0.6669, 0.167, 0.0567], ["Ga", 0.8345, 0.5008, 0.0562], ["Ga", 0.0003, 0.8318, 0.0566], ["Ga", 0.0002, 0.3349, 0.057], ["N", 0.0, 0.5, 0.0709], ["N", 0.1667, 0.8333, 0.0709], ["N", 0.0, 0.0, 0.0709], ["N", 0.1667, 0.3333, 0.0709], ["N", 0.3333, 0.6667, 0.0709], ["N", 0.3333, 0.1667, 0.0709], ["N", 0.5, 0.5, 0.0709], ["N", 0.6667, 0.8333, 0.0709], ["N", 0.5, 0.0, 0.0709], ["N", 0.6667, 0.3333, 0.0709], ["N", 0.8333, 0.6667, 0.0709], ["N", 0.8333, 0.1667, 0.0709], ["Ga", 0.0, 0.5, 0.1137], ["Ga", 0.1667, 0.8333, 0.1137], ["Ga", 0.0, 0.0, 0.1137], ["Ga", 0.1667, 0.3333, 0.1137], ["Ga", 0.3333, 0.6667, 0.1137], ["Ga", 0.3333, 0.1667, 0.1137], ["Ga", 0.5, 0.5, 0.1137], ["Ga", 0.6667, 0.8333, 0.1137], ["Ga", 0.5, 0.0, 0.1137], ["Ga", 0.6667, 0.3333, 0.1137], ["Ga", 0.8333, 0.6667, 0.1137], ["Ga", 0.8333, 0.1667, 0.1137], ["N", 0.1667, 0.6667, 0.1277], ["N", 0.3333, 1.0, 0.1277], ["N", 0.1667, 0.1667, 0.1277], ["N", 0.3333, 0.5, 0.1277], ["N", 0.5, 0.8333, 0.1277], ["N", 0.5, 0.3333, 0.1277], ["N", 0.6667, 0.6667, 0.1277], ["N", 0.8333, 1.0, 0.1277], ["N", 0.6667, 0.1667, 0.1277], ["N", 0.8333, 0.5, 0.1277], ["N", 0.0, 0.8333, 0.1277], ["N", 1.0, 0.3333, 0.1277], ["Ga", 0.1667, 0.6667, 0.1706], ["Ga", 0.3333, 1.0, 0.1706], ["Ga", 0.1667, 0.1667, 0.1706], ["Ga", 0.3333, 0.5, 0.1706], ["Ga", 0.5, 0.8333, 0.1706], ["Ga", 0.5, 0.3333, 0.1706], ["Ga", 0.6667, 0.6667, 0.1706], ["Ga", 0.8333, 1.0, 0.1706], ["Ga", 0.6667, 0.1667, 0.1706], ["Ga", 0.8333, 0.5, 0.1706], ["Ga", 0.0, 0.8333, 0.1706], ["Ga", 1.0, 0.3333, 0.1706], ["N", 0.0, 0.5, 0.1846], ["N", 0.1667, 0.8333, 0.1846], ["N", 0.0, 0.0, 0.1846], ["N", 0.1667, 0.3333, 0.1846], ["N", 0.3333, 0.6667, 0.1846], ["N", 0.3333, 0.1667, 0.1846], ["N", 0.5, 0.5, 0.1846], ["N", 0.6667, 0.8333, 0.1846], ["N", 0.5, 0.0, 0.1846], ["N", 0.6667, 0.3333, 0.1846], ["N", 0.8333, 0.6667, 0.1846], ["N", 0.8333, 0.1667, 0.1846], ["Ga", 0.0, 0.5, 0.2274], ["Ga", 0.1667, 0.8333, 0.2274], ["Ga", 0.0, 0.0, 0.2274], ["Ga", 0.1667, 0.3333, 0.2274], ["Ga", 0.3333, 0.6667, 0.2274], ["Ga", 0.3333, 0.1667, 0.2274], ["Ga", 0.5, 0.5, 0.2274], ["Ga", 0.6667, 0.8333, 0.2274], ["Ga", 0.5, 0.0, 0.2274], ["Ga", 0.6667, 0.3333, 0.2274], ["Ga", 0.8333, 0.6667, 0.2274], ["Ga", 0.8333, 0.1667, 0.2274], ["N", 0.1667, 0.6667, 0.2415], ["N", 0.3333, 1.0, 0.2415], ["N", 0.1667, 0.1667, 0.2415], ["N", 0.3333, 0.5, 0.2415], ["N", 0.5, 0.8333, 0.2415], ["N", 0.5, 0.3333, 0.2415], ["N", 0.6667, 0.6667, 0.2415], ["N", 0.8333, 1.0, 0.2415], ["N", 0.6667, 0.1667, 0.2415], ["N", 0.8333, 0.5, 0.2415], ["N", 0.0, 0.8333, 0.2415], ["N", 1.0, 0.3333, 0.2415], ["H", 0.3333, 1.0, 0.2638], ["H", 0.1667, 0.1667, 0.2638], ["H", 0.3333, 0.5, 0.2638], ["H", 0.5, 0.8333, 0.2638], ["H", 0.6667, 0.6667, 0.2638], ["H", 0.6667, 0.1667, 0.2638], ["H", 0.8333, 0.5, 0.2638], ["H", 0.0, 0.8333, 0.2638], ["H", 1.0, 0.3333, 0.2638], ["O", 0.7423, 0.9226, 0.7587], ["O", 0.5217, 0.7151, 0.9107], ["Hf", 0.9703, 0.6968, 0.8066], ["Hf", 0.474, 0.8186, 0.6831], ["O", 0.2164, 0.4104, 0.7174], ["Hf", 0.4781, 0.0958, 0.8655], ["O", 0.1636, 0.3401, 0.9605], ["La", 0.7152, 0.2771, 0.8021], ["O", 0.855, 0.8357, 0.7014], ["O", 0.4721, 0.3208, 0.7098], ["O", 0.1042, 0.3426, 0.872], ["La", 0.66, 0.6184, 0.6937], ["O", 0.167, 0.3539, 0.6563], ["O", 0.0257, 0.7432, 0.7187], ["O", 0.4512, 0.6584, 0.7096], ["O", 0.8589, 0.1441, 0.9628], ["O", 0.629, 0.7983, 0.6567], ["O", 0.3946, 0.5848, 0.7837], ["O", 0.6337, 0.5078, 0.9079], ["La", 0.9705, 0.9311, 0.7456], ["O", 0.9717, 0.3884, 0.7096], ["O", 0.3432, 0.1838, 0.9615], ["O", 0.6895, 0.1744, 0.856], ["O", 0.0333, 0.1092, 0.9126], ["O", 0.8048, 0.5317, 0.8235], ["Hf", 0.3162, 0.5992, 0.7445], ["O", 0.3595, 0.9759, 0.8296], ["Hf", 0.6217, 0.3615, 0.7397], ["Hf", 0.9711, 0.5488, 0.7367], ["La", 0.7497, 0.2435, 0.9367], ["O", 0.6881, 0.8387, 0.9607], ["O", 0.0562, 0.7939, 0.8435], ["O", 0.5048, 0.4978, 0.9593], ["Hf", 0.0273, 0.2765, 0.7441], ["O", 0.8282, 0.2037, 0.6541], ["O", 0.2333, 0.6635, 0.8355], ["O", 0.1865, 0.996, 0.7049], ["La", 0.8319, 0.0167, 0.6779], ["La", 0.6249, 0.6117, 0.7883], ["O", 0.5208, 0.266, 0.8413], ["O", 0.8113, 0.8215, 0.9103], ["O", 0.9732, 0.4686, 0.9569], ["La", 0.1294, 0.4854, 0.9218], ["O", 0.8326, 0.2043, 0.7582], ["Hf", 0.0269, 0.8387, 0.678], ["Hf", 0.4971, 0.333, 0.9324], ["O", 0.0002, 0.4947, 0.6564], ["O", 0.6324, 0.0326, 0.7944], ["Hf", 0.8501, 0.996, 0.9354], ["La", 0.2305, 0.2271, 0.6913], ["Hf", 0.8931, 0.2241, 0.8672], ["La", 0.0136, 0.7796, 0.9292], ["La", 0.6585, 0.8613, 0.8726], ["O", 0.7973, 0.492, 0.7078], ["La", 0.8395, 0.0233, 0.8029], ["La", 0.4379, 0.8198, 0.8064], ["Hf", 0.8073, 0.3487, 0.6801], ["O", 0.6558, 0.3343, 0.6536], ["La", 0.7196, 0.4264, 0.87], ["O", 0.1846, 0.6391, 0.717], ["Hf", 0.2264, 0.8076, 0.8615], ["O", 0.9241, 0.284, 0.824], ["O", 0.3051, 0.6493, 0.9574], ["O", 0.8854, 0.3766, 0.8948], ["O", 0.656, 0.5743, 0.7414], ["O", 0.899, 0.0495, 0.8551], ["O", 0.0224, 0.0014, 0.6549], ["O", 0.1157, 0.4662, 0.7651], ["O", 0.8223, 0.6726, 0.9586], ["O", 0.0576, 0.1597, 0.7731], ["O", 0.5355, 0.3694, 0.7802], ["Hf", 0.1568, 0.501, 0.6818], ["O", 0.5497, 0.1616, 0.7598], ["O", 0.1878, 0.8441, 0.959], ["O", 0.6413, 0.9533, 0.7071], ["O", 0.0025, 0.1305, 0.7138], ["O", 0.1697, 0.8356, 0.6533], ["O", 0.3126, 0.2822, 0.9114], ["O", 0.3139, 0.6561, 0.6564], ["O", 0.2737, 0.0019, 0.8833], ["O", 0.5558, 0.2282, 0.9037], ["O", 0.4525, 0.8969, 0.8754], ["O", 0.2094, 0.9788, 0.7643], ["O", 0.2383, 0.2585, 0.8256], ["Hf", 0.6491, 0.0461, 0.7466], ["La", 0.3468, 0.1621, 0.7959], ["O", 0.3833, 0.9098, 0.7063], ["O", 0.5077, 0.9737, 0.6524], ["O", 0.8818, 0.7983, 0.7921], ["O", 0.1633, 0.7058, 0.9011], ["La", 0.4005, 0.8472, 0.9299], ["Hf", 0.642, 0.6657, 0.9341], ["Hf", 0.2284, 0.8524, 0.7362], ["O", 0.3702, 0.801, 0.7577], ["O", 0.0145, 0.9945, 0.9611], ["O", 0.8138, 0.4483, 0.7645], ["O", 0.628, 0.7931, 0.8247], ["Hf", 0.1767, 0.1863, 0.9442], ["O", 0.0742, 0.6929, 0.7706], ["O", 0.5383, 0.0266, 0.9591], ["O", 0.3425, 0.2019, 0.6514], ["La", 0.1711, 0.4254, 0.818], ["La", 0.4544, 0.1176, 0.6817], ["La", 0.1627, 0.1486, 0.8689], ["O", 0.8518, 0.6839, 0.6553], ["O", 0.6709, 0.2142, 0.7098], ["O", 0.768, 0.07, 0.9055], ["O", 0.6368, 0.3368, 0.9618]]}, "definitions": "The barrier for holes is the channel's valence edge less the insulator's, and that for electrons is the insulator's conduction edge less the channel's. By our own rule, the glass's valence edge passes over one filled level for every 20 anions, which in oxides usually puts it 0.2 to 0.7 eV under the highest, and with nitrogen can put it further. Its conduction edge passes over up to as many empty levels that are spread over fewer than ten atoms.", "run_times": ["r²SCAN and HSE06 on the channel's crystal (4 atoms): 11 s on 16 vCPUs (Intel Xeon).", "melt, quench and vibrations of the glass with PET-MAD, 6 runs (99 atoms): 818 to 2,254 s each on 4 vCPUs (AMD EPYC, Intel Xeon).", "r²SCAN relaxation of the glass in the DFT code, 6 runs (99 atoms): 129 to 934 s each on 16 vCPUs (AMD EPYC, Intel Xeon).", "levels of the glass in the DFT code, once with HSE06 and twice with dielectric-dependent PBE0, 6 runs (99 atoms): 466 to 1,230 s each on 16 vCPUs (AMD EPYC, Intel Xeon).", "melt and quench of the insulator on the channel with PET-MAD, 10 runs (276 atoms): 660 to 1,220 s each on 16 vCPUs (AMD EPYC, Intel Xeon).", "r²SCAN relaxation of the stack in the DFT code, 10 runs (366 atoms): 418 to 2,090 s each on 16 vCPUs (AMD EPYC, Intel Xeon)."]}